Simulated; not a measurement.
{"formula": "Ti6Ni5Zn", "space_group": "C2/m", "property": "electric field gradients and quadrupole couplings", "method": {"name": "r²SCAN", "program": "our DFT code", "known_error": "In our tests on 74 crystals, none a known magnet or with a U, 83 quadrupole couplings lay typically 10% from the measured ones, but small ones can be far off, and in four salts with nearly degenerate d orbitals Fe's Mössbauer splittings were mostly 1.6 to 3 times too large."}, "notes": ["The gradients are for atoms at rest. Vzz is the tensor's principal value of largest size. A coupling is the size of eQVzz/h, for the isotope's tabulated quadrupole moment Q (Stone, IAEA, INDC(NDS)-0833, 2021). A site's number counts its element's sites in the structure's order.", "The gradients are those of the magnetic state, whose order, uneven filling of the orbitals or slight distortion can give a site a gradient or an asymmetry that the structure's symmetry forbids. Where it makes a site's atoms differ, the largest is given. An NQR line leaves out the hyperfine field of that order, which would split it.", "The remaining notes are on the crystal's structure and ground state.", "r²SCAN can give a metal moments that are too large, or that the real one lacks, and can choose the wrong order."], "caution": "Some of these results are doubtful; see the notes after them.", "values": {"sites": {"Ti1": {"Vzz_1e21_V_per_m2": 0.93, "asymmetry": 0.27, "isotope": "49Ti", "quadrupole_coupling_size_MHz": 5.54, "highest_NQR_line_MHz": 1.18}, "Ti2": {"Vzz_1e21_V_per_m2": 0.85, "asymmetry": 0.45, "isotope": "49Ti", "quadrupole_coupling_size_MHz": 5.05, "highest_NQR_line_MHz": 1.06}, "Ni1": {"Vzz_1e21_V_per_m2": 0.4, "asymmetry": 0.98, "isotope": "61Ni", "quadrupole_coupling_size_MHz": 1.56, "highest_NQR_line_MHz": 0.894}, "Ni2": {"Vzz_1e21_V_per_m2": 2.49, "asymmetry": 0.72, "isotope": "61Ni", "quadrupole_coupling_size_MHz": 9.76, "highest_NQR_line_MHz": 5.29}, "Ni3": {"Vzz_1e21_V_per_m2": -2.57, "asymmetry": 0.87, "isotope": "61Ni", "quadrupole_coupling_size_MHz": 10.1, "highest_NQR_line_MHz": 5.64}, "Zn": {"Vzz_1e21_V_per_m2": -3.38, "asymmetry": 0.37, "Vzz_axis": "towards a neighbouring Ni", "isotope": "67Zn", "quadrupole_coupling_size_MHz": 9.96, "highest_NQR_line_MHz": 2.91}}}, "structure": {"cell": {"a": 13.246, "b": 5.945, "c": 4.398, "beta": 108.4}, "sites": [["Ti", "4g", 0, 0.2435, 0], ["Ti", "8j", 0.1751, 0.2469, 0.6399], ["Ni", "2c", 0, 0, 0.5], ["Ni", "4i", 0.1605, 0, 0.0829], ["Ni", "4i", 0.3449, 0, 0.9179], ["Zn", "2d", 0, 0.5, 0.5]], "relaxed_in": "r²SCAN", "starting_structure": "a calculated one from the Alexandria database"}, "ground_state": {"method": "r²SCAN", "program": "our DFT code", "energy_above_hull_meV_per_atom": 47, "magnetic_order": "ferromagnetic", "kind_of_order_is_decided_in_this_method": false}, "notes_on_the_results": {"notes": ["The gradient at Ni1, Ni2 and Ni3 is less sure than the known error says. In our repeats of gradients over 0.3 × 10²¹ V/m² that passed our other checks, our DFT code's and VASP's sizes differed by over a quarter at 17 of 48 sites of Ni and 12 of 44 of Ir, against 4% of all others.", "At Ti1, Ti2, Ni1, Ni2 and Ni3, a coarser mesh of k-points may change the gradient by up to a quarter, or by 0.04 × 10²¹ V/m² where it is small.", "Where the asymmetry is near 1, Vzz's sign and axis say little.", "The remaining notes are on the crystal's structure and ground state.", "The crystal's relaxation began in space group Immm with 12 atoms in the primitive cell, and didn't keep that symmetry.", "The magnetic order is undecided, since the lowest states are too close to rank with confidence."]}, "run_times": {"this_property": ["Our DFT code, r²SCAN single point with electric field gradients, 2 runs (24 atoms, spin-polarised): 6.0 min (288 k-points) and 11 min (576 k-points) on 16 vCPUs (Intel Xeon)."]}}